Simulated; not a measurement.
{"step": "Co(acac)3* → Co(CH3C(O)CHC(CH2)O)(acac)2* + H*", "covered_by": "N(CH3)2*, 3 in the cell, or 1.9 a nm²", "abbreviations": {"acac": "acetylacetonate, C5H7O2"}, "face": "CoSi(100)", "about": "Part of a network of reactions for the thermal atomic layer deposition of CoSi on itself. The slab was cut from the crystal at rev-vdW-DF2's lattice (a = 4.419 Å), and is 7.5 Å thick, with its lowest 50% of atoms held and Co and Si outermost. In rev-vdW-DF2 it had the lowest surface energy, by only 1 to 3%, of 29 endings of 6 low-index faces that aren't polar, each in its smallest cell, at chemical potentials midway between those of the film's equilibria with its two neighbouring solids. In rev-vdW-DF2's tests of this slab with Cl, CO and an adatom, a finer k-mesh than the energies' moved an energy of adsorption by up to 0.008 eV (0.5%), a wider cell (where the site was the same) by 0.005 eV (0.3%), and more held layers by 0.01 eV (0.7%), where the percentages are of those energies' mean size. The clean slab has no moment in rev-vdW-DF2, but r²SCAN+rVV10 has a magnetic state that is 20 meV an atom lower, which isn't used.", "method": "Plane-wave PAW DFT in our DFT code. rev-vdW-DF2 made the structures and vibrations, from starts that learned potentials proposed, and r²SCAN+rVV10, optB88-vdW and RPBE are single points on those structures. optB88-vdW is close kin to rev-vdW-DF2, so their agreement shows little. RPBE has no dispersion, so it binds large fragments too weakly, to the slab and to each other. A star marks what is adsorbed. Energies are electronic, with no zero-point energy unless they say so. PET-MAD ran with D3 dispersion. The slab is Co64Si64, with its lowest 64 atoms held, in a cell of 1.56 nm² by 27.5 Å, with a dipole correction. Its k-mesh is 2×2 shifted for structures and 2×2 shifted for energies, which are extrapolated from a Gaussian smearing of 0.2 eV. Each energy had a search for lower electronic states. rev-vdW-DF2's also tested for a magnet, and the other methods have spin only where it found one. In a bond or a structure the slab's atoms are marked (s) and the layer's (l), and z is from the slab's highest atom under the layer alone. Atoms count as bonded within 1.22 times the sum of their covalent radii plus 0.1 Å, and hollows of different stacking aren't told apart. Wavenumbers are with the slab held still, so by the reduced mass the stretch of a bond to one of its atoms is too low, by up to about half where that atom is much the lighter. The layer is held still too, so the stretch of a heavy atom's bond to one of its light atoms can be several times too low. The layer's copies are spectators, and whatever the equation names is added to them. Every structure has that same count, which stay whole on the slab but are arranged anew, and its energy is taken against the layer alone, as its own search arranged it, which needn't be the lowest way. What is added can squeeze the spectators into the rest of a small cell, which can cost more than on a wide face at this coverage. Only a metal atom that is added, bare or in a complex, may bond to spectators, and not if one of its ligands is their like. Any other bond to one counts as another species, and so as another step. Whether such a layer would form, or last at a process's temperature, isn't tested here. Each reactant and product is at its lowest found, in a cell of its own with the whole layer. But Co(acac)3* was sought by landing the free molecule, so a lower form may lie behind a barrier. A path may pass through such a form, and the values still count from the given one.", "the_layer_alone_in_rev-vdW-DF2": {"copies_by_their_bonds": {"N to 1 Co and 1 Si": 3}}, "search": "The learned potential PET-MAD began 18 scans and 40 guesses with the bonds half made, tried tops in 64 further arrangements of the spectators, and refined the lowest. DFT tried 3 of its lowest paths, and a lower one may exist. Moves between sites, of the spectators too, are taken to be faster than the step.", "known_errors": ["Against 15 barriers of small molecules on Ru, Rh, Ir and NiAl, derived from measurements (three are those of functionals that match molecular beams, one of them RPBE), the mean absolute error was 0.41 eV (46% of the mean size) in rev-vdW-DF2, 0.50 (55%) in r²SCAN+rVV10, 0.35 (39%) in optB88-vdW and 0.16 (18%) in RPBE. On average rev-vdW-DF2 put the 7 from the gas 0.56 eV (77%) too low, the 5 splittings on the surface 0.29 eV (31%) too low and the 3 recombinations 0.28 eV (22%) too high. In rev-vdW-DF2, 29 differences between them of over 0.2 eV (0.87 on average) were 58% off, and 86% had the right sign. So rev-vdW-DF2 missed our pass mark (0.2 eV and 25%, with differences under 50% off and 85% right in sign). RPBE met it. Trends between faces are barely tested. No measured case had a halogen, a precursor or a large ligand, or was on Mo or a silicide.", "In all 26 whole reactions that were checked against tabulated enthalpies (of metal halides, carbonyls and RuO₄), all four methods put the way from the gaseous precursor to the film too far uphill, by a mean 1.6 to 1.9 eV a molecule (47% to 57% of the mean size). Their spread doesn't show this error, and how it's shared among the steps is unknown.", "That check is of clean faces. Among spectators only two values were checked, water's binding among O on Ru and CO's barrier to burning among O on Rh (with 0.44 of a layer, against the measured 0.5), and the mean absolute error was 0.18 eV (20% of the mean size) in rev-vdW-DF2, 0.33 (37%) in r²SCAN+rVV10, 0.18 (21%) in optB88-vdW and 0.27 (30%) in RPBE. These are too few for a pass.", "A lower arrangement may exist. A fragment that is no step's reactant has seldom had such a start.", "Of 161 random states and tops on covered faces, a search twice as long from another seed found one lower by over 0.1 eV for 29 (18%), by 1.12 eV at most, and only a higher one for 25. It found one for 1 of the 2 that had none.", "In 14 random cases with no spin in the narrower cells, VASP's r²SCAN+rVV10 gave the saddles' heights over their two ends within 0.008 eV of this program's on average (1.0% of their mean size), and 0.04 eV at worst."], "outcome": "The top is a saddle that was converged on DFT's forces, with a negative curvature along its mode. DFT relaxations from its two sides gave the structures before and after it. Those could stop at 0.05 eV/Å, so either may be a shelf and no true minimum.", "top_above_the_reactants_eV": {"covered": {"rev-vdW-DF2": 0.51, "r²SCAN+rVV10": 0.7, "optB88-vdW": 0.59, "RPBE": 0.34, "range": "0.36 eV, 67% of their mean size (0.19 eV without RPBE)"}, "clean": {"rev-vdW-DF2": 0.73, "r²SCAN+rVV10": 0.72, "optB88-vdW": 0.82, "RPBE": 1.01}}, "top_above_the_free_molecule_eV": {"covered": {"rev-vdW-DF2": -0.6, "r²SCAN+rVV10": -0.85, "optB88-vdW": -0.77, "RPBE": 3.18, "range": "4.03 eV, 299% of their mean size (0.25 eV without RPBE)", "signs": "differ, but only by RPBE's"}, "clean": {"rev-vdW-DF2": -1.43, "r²SCAN+rVV10": -1.83, "optB88-vdW": -1.5, "RPBE": 1.8}}, "rise_of_the_top_from_the_clean_face_eV": {"rev-vdW-DF2": 0.84, "r²SCAN+rVV10": 0.98, "optB88-vdW": 0.73, "RPBE": 1.38, "range": "0.65 eV, 66% of their mean size (0.25 eV without RPBE)", "signs": "agree"}, "rates": {"about": "By transition-state theory, at kT/h over the highest in free energy of the top and the two sides, with no tunnelling, diffusion or count of equivalent paths. Where two fragments meet, a constant is per site, and is to be multiplied by both coverages. The adsorbate's atoms vibrate harmonically on a rigid slab, with imaginary modes and those under 50 cm⁻¹ raised to that, which understates the entropy of what is loosely bound. They leave out the layer's own vibrations and the entropy of its arrangements. The products apart have no energy here, so no rise to them is counted.", "°C": [200, 300, 400], "forward": {"rev-vdW-DF2_zero_point_change_to_the_top_eV": -0.16, "rev-vdW-DF2_prefactor_over_the_top_at_300_°C_per_s": "6.0e+12", "log10_rate_constant_per_s": {"rev-vdW-DF2": [8.9, 9.7, 10.2], "r²SCAN+rVV10": [6.9, 8.0, 8.8], "optB88-vdW": [8.1, 9.0, 9.6], "RPBE": [10.7, 11.1, 11.5], "range": [3.8, 3.1, 2.7], "range_without_RPBE": [2.0, 1.7, 1.4]}}, "from_the_gas": {"about": "Of an ideal gas that is trapped at every collision, and then either leaves or takes this step, on 15 sites a nm². It assumes a free way to where the path begins, which may be a ready hole in the layer, so the real chance may be orders of magnitude lower.", "collisions_per_site_and_s_at_10_Pa": [4300.0, 3900.0, 3600.0], "log10_chance_per_collision_if_the_way_in_is_free": {"rev-vdW-DF2": [-1.3, -2.6, -3.5], "r²SCAN+rVV10": [0.0, -0.5, -1.6], "optB88-vdW": [-0.1, -1.1, -2.2], "RPBE": [-41.5, -35.8, -31.8], "range": [41.5, 35.3, 30.2], "range_without_RPBE": [1.3, 2.1, 1.9]}}}, "in_rev-vdW-DF2": {"apart": {"Co(acac)3*": "C to 1 Co (×2); O to 1 Si; O to 1 Co"}, "along_the_path": {"before": {"eV_against_the_top_on_the_structures_mesh": -0.34, "parting_C11–H12_Å": 1.17, "bonded": "C to 1 Co (×4); O to 1 Si (×2); H to 1 Co; O to 1 Co"}, "top": {"eV_against_the_top_on_the_structures_mesh": 0.0, "parting_C11–H12_Å": 1.7, "bonded": "C to 1 Co (×4); O to 1 Si (×2); H to 1 Co; O to 1 Co"}, "after": {"eV_against_the_top_on_the_structures_mesh": -0.27, "parting_C11–H12_Å": 2.44, "bonded": "C to 1 Co (×3); O to 1 Si; H to 1 Co and 1 Si; O to 1 Co"}}, "at_the_top": {"bonds_to_the_slab_Å": {"C6–Co(s)": [2.0], "O7–Si(s)": [1.94], "C8–Co(s)": [2.09], "C10–Co(s)": [2.17], "C11–Co(s)": [2.07], "H12–Co(s)": [1.5], "O15–Si(s)": [1.81], "O29–Co(s)": [2.09]}, "own_bonds_Å": {"C2–C6": 1.51, "Co1–O7": 1.97, "C6–O7": 1.42, "C6–C8": 1.44, "C8–C10": 1.5, "C10–C11": 1.43, "Co1–O15": 2.05, "C10–O15": 1.41, "C16–C20": 1.5, "Co1–O21": 1.92, "C20–O21": 1.27, "C20–C22": 1.41, "C22–C24": 1.39, "C24–C25": 1.5, "Co1–O29": 1.98, "C24–O29": 1.31, "C30–C34": 1.51, "Co1–O35": 1.9, "C34–O35": 1.28, "C34–C36": 1.4, "C36–C38": 1.4, "C38–C39": 1.51, "Co1–O43": 1.9, "C38–O43": 1.28}, "bader_charge_e": -1.59, "bader_charges_e": {"Co1": 1.35, "C2": 0.04, "C6": 0.36, "O7": -1.17, "C8": -0.11, "C10": 0.36, "C11": -0.07, "O15": -1.24, "C16": 0.01, "C20": 0.77, "O21": -1.07, "C22": -0.05, "C24": 0.69, "C25": -0.01, "O29": -1.09, "C30": 0.02, "C34": 0.76, "O35": -1.07, "C36": -0.06, "C38": 0.76, "C39": 0.02, "O43": -1.07}, "work_function_eV": {"the_layer_alone": 3.86, "with_it": 3.07}, "moment_of_the_cell_μB": 0.29, "wavenumbers_cm-1": "667i 28 50 53 54 68 79 85 92 98 108 128 137 154 156 167 177 187 197 206 215 217 223 236 243 257 260 266 292 312 319 335 352 356 378 384 404 420 429 432 442 444 476 489 518 539 571 583 594 614 616 647 667 672 676 740 753 778 817 832 869 910 918 932 938 944 982 989 991 1001 1003 1005 1012 1015 1018 1022 1033 1075 1164 1167 1174 1225 1245 1263 1268 1318 1336 1340 1343 1347 1359 1379 1399 1403 1406 1409 1417 1417 1420 1421 1423 1425 1437 1451 1493 1506 1530 1546 1936 2852 2907 2934 2946 2950 2967 2980 2998 3001 3004 3012 3019 3031 3045 3047 3047 3061 3098 3112 3116", "to_the_nearest_spectators_Å": ["H28–H(l) 2.01", "H3–H(l) 2.03", "H17–H(l) 2.52"], "structure_Å": "Co1 0.00 0.00 2.83; C2 0.73 -3.71 2.79; H3 -0.05 -4.42 2.49; H4 0.49 -3.34 3.81; H5 1.69 -4.25 2.83; C6 0.82 -2.54 1.83; O7 -0.32 -1.70 1.88; C8 2.12 -2.00 1.51; H9 2.94 -2.65 1.82; C10 2.55 -0.57 1.50; C11 3.75 -0.10 2.12; H12 4.91 0.70 1.16; H13 4.39 -0.84 2.61; H14 3.64 0.83 2.69; O15 1.50 0.38 1.48; C16 0.34 3.98 4.13; H17 0.49 4.64 3.26; H18 1.31 3.80 4.62; H19 -0.34 4.49 4.82; C20 -0.25 2.68 3.65; O21 0.53 1.68 3.58; C22 -1.62 2.61 3.34; H23 -2.27 3.39 3.74; C24 -2.24 1.59 2.62; C25 -3.73 1.50 2.72; H26 -4.03 1.65 3.77; H27 -4.24 2.26 2.11; H28 -4.06 0.51 2.39; O29 -1.59 0.71 1.89; C30 2.62 -1.53 5.71; H31 2.50 -1.90 6.73; H32 3.08 -2.32 5.09; H33 3.31 -0.67 5.70; C34 1.31 -1.13 5.08; O35 1.41 -0.72 3.88; C36 0.11 -1.24 5.81; H37 0.16 -1.63 6.83; C38 -1.14 -0.91 5.27; C39 -2.40 -1.12 6.08; H40 -2.19 -1.56 7.06; H41 -3.07 -1.79 5.52; H42 -2.92 -0.16 6.21; O43 -1.34 -0.42 4.11; Co(s) 1.17 -2.93 -0.10; Si(s) -0.98 -1.84 0.07; Co(s) 4.07 0.07 0.08; Si(s) 1.81 1.22 -0.09; Co(s) -2.11 0.19 -0.06; H(l) -5.58 -0.62 1.73; H(l) -1.96 -4.87 3.02; H(l) 2.90 5.24 2.88"}}, "notes": ["In RPBE the reactant lies above the free molecule at this structure, so barriers and rates from that state mean little there."], "doubts": ["The barrier to getting through the layer from the gas has no estimate here, and may be what limits this step.", "Some of these results are doubtful; see the notes after them."], "notes_on_the_results": {"doubts": ["The top has a moment, but r²SCAN+rVV10 would make the whole slab a magnet. So that method ran without spin, and its energy includes rev-vdW-DF2's change with spin, of -0.01 eV."]}, "run_times": ["a search for a fragment's layers with the learned potential PET-MAD (218 atoms): 4,322 s on 16 vCPUs (AMD EPYC).", "anneals by molecular dynamics, and relaxations with a learned potential, and not DFT (155 atoms): 152 s on one shared H100.", "relaxations with a learned potential, and not DFT (155 atoms): 2 s on one shared H100.", "rev-vdW-DF2 relaxation of a slab in our DFT code, 4 runs (155 atoms): 163 to 366 s each on 16 vCPUs (AMD EPYC, Intel Xeon).", "rev-vdW-DF2 single point on a slab in our DFT code, with a search for lower electronic states, 5 runs (155 to 198 atoms): 54 to 2,830 s each on 16 vCPUs (AMD EPYC, Intel Xeon).", "a search for a fragment's poses with the learned potential PET-MAD (171 atoms): 3,131 s on 16 vCPUs (AMD EPYC).", "a search for a step's saddles with the learned potential PET-MAD, 2 runs (171 to 198 atoms): 2,667 to 3,102 s each on 16 vCPUs (AMD EPYC).", "a search for a fragment's poses among spectators with the learned potential PET-MAD (198 atoms): 1,111 s on 16 vCPUs (AMD EPYC).", "rev-vdW-DF2 search for a saddle and its ends in our DFT code, with the learned potential PET-MAD choosing the steps (198 atoms): 2,281 s on 16 vCPUs (AMD EPYC).", "r²SCAN+rVV10 single point on a slab in our DFT code, with a search for lower electronic states, 2 runs (155 to 198 atoms): 340 to 503 s each on 16 vCPUs (AMD EPYC, Intel Xeon).", "optB88-vdW single point on a slab in our DFT code, with a search for lower electronic states, 2 runs (155 to 198 atoms): 67 to 1,387 s each on 16 vCPUs (AMD EPYC).", "RPBE single point on a slab in our DFT code, with a search for lower electronic states, 2 runs (155 to 198 atoms): 42 to 1,610 s each on 16 vCPUs (AMD EPYC, Intel Xeon).", "rev-vdW-DF2 force constants of an adsorbate by finite differences in our DFT code, 8 runs (198 atoms): 1,016 to 2,959 s each on 16 vCPUs (AMD EPYC, Intel Xeon)."]}